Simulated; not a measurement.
{"film": "amorphous InGaZnO₄ (cooled at 3 K/ps)", "defect": "one added H", "series": "Added H atoms in amorphous InGaZnO₄ (cooled at 3 K/ps), from site to site", "method": "Plane-wave PAW DFT in our DFT code, at the one k-point (¼, ¼, ¼) and at the film's own fixed lattice. r²SCAN found the structures, with the middle of a smooth cutoff at 330 eV in the searches and then at 540 eV. HSE06, DD-PBE0 and HISS are single points at those structures, at 510 eV. DD-PBE0 has 1/ε∞ = 0.275 of exact exchange, by the film's calculated ε∞, and HISS is a double range-separated hybrid. An even number of electrons was relaxed without spin, and then tested for a lower magnetic state in r²SCAN, but in the hybrids only at saddles with a narrow gap. \"HSE06, relaxed\" is no single point, but has each structure converged again in HSE06. At each charge DFT relaxed starting structures about the site, and for a full shell that stayed there a learned potential proposed more. The lowest form at the site was taken, which needn't be the lowest in the cell. Where hops were searched, it then settled, step by step, into any lower minimum that it reaches with its electrons kept, either over less than 0.2 eV or, if that minimum is no hop away, by a way no higher than its lowest hop. Values are for the settled form unless they say otherwise. H was searched throughout one sphere, of radius 3.5 Å about an O, so its forms lie at different places. At +1 it's a hydroxyl. At −1 it was searched as H⁻ on metal, and separately as a hydroxyl beside two electrons that metals trap within 4.2 Å of the H, and a level takes the lower of those in each method unless it says otherwise. That second search mostly began by drawing two metals together as the O between them made way. It had no learned potential, hops or settling, so how fast its form arises is unknown, and charge 0 wasn't started from it. A hop moves an O or H by over 1.5 Å to another site, or changes what an H is bonded to. It keeps any trapped electrons at every minimum and saddle on its way, and in r²SCAN has a barrier back of at least 0.15 eV. Its barrier is r²SCAN's highest saddle over the start, with no zero-point energy or correction for images. Where it has several, those within 0.1 eV of that one were tested too, and some lower ones, as where its prefactor is large. Its rate adds the waiting time over any of them that lengthens the wait by a quarter or more in some method. An untested one may still be the slowest. A rate is along that one way, and counts no time in any minimum but the start. A hop's end may fall further. A single hop may be undone, so these aren't the activation energies of diffusion. Climbing-image nudged elastic bands (NEBs) ran towards the likeliest neighbouring minima. A saddle was sought at each hump, and any that converged was relaxed down both sides, until saddles, or NEBs with no hump, joined the two ends, or a few rounds had run. The lowest hops found are given, with each sort of end in turn. Rates are from harmonic transition-state theory with quantum modes and no thermal expansion, times Skodje and Truhlar's tunnelling factor for a parabolic barrier. A prefactor is one saddle's rate divided by exp(−barrier/kT), so it includes the zero-point energy, which the barrier leaves out. Every method's rate has r²SCAN's prefactor, in which any other mode within 15 cm⁻¹ of zero counts as 15. The modes are the whole cell's, at the lower cutoff. Structures and charges are r²SCAN's. In, Ga and Zn count as bonded to O within 2.65, 2.35 and 2.5 Å, and to H within 2.45, 2.2 and 2.25. A bond to O is broken or made if it passes that by 0.15 Å on both sides. Coordinates are in Å from the O, the vacant site, the H or the middle of two H.", "film's_making": "The film is modelled by 8 cubic, periodic and stoichiometric cells of 168 atoms, with no surface and no hydrogen of their own. A learned potential cooled each from a melt, at 3 K/ps from 1,900 to 700 K, at no pressure. r²SCAN relaxed the cells to zero pressure, though a cube keeps a shear stress of about 1 GPa, and aged them: it put a vacancy (neutral, and +2) or a proton at each O, or a hydride beside each metal atom, relaxed, undid that and relaxed again, and kept any form that was over 0.04 eV lower with no O–O or metal–metal bond. A wider search can still find lower ones. A sputtered or ALD film isn't made so, and its structure may differ.", "known_errors": "At 34 sites r²SCAN's search was repeated with twice the effort and another seed. Of their 50 lowest barriers, 37 stayed within 0.05 eV. The rest moved by a median of 24%, and three several-fold, mostly as the defect began in another form. At the full cutoff and with opposite finite differences, 12 hops' r²SCAN prefactors moved by 0.08 of a decade (root mean square; 20%), but the harmonic approximation itself wasn't tested. Converged again in cells eight times as large, in r²SCAN at the lower cutoff, 61 barriers moved by 0.10 eV (root mean square; 12% of their mean), and most where the defect rearranges the film widely. Nine more had saddles whose filled level lay over r²SCAN's conduction edge or within 0.3 eV of it, and at least four of those ionised. Even with their electrons kept at the defect, the nine fell by 25% on average (17% in HSE06 at those structures), and two by over 75%. At the same structures, 31 r²SCAN barriers differed in VASP by 0.05 eV (root mean square; 6%). Against the RPA at the same structures, 36 barriers of defects with H were on average 12% lower in r²SCAN, and 7 to 8% in HSE06 and DD-PBE0, while HISS's scattered by 12%. For 24 of bare vacancies, the root mean square difference was 5% in HSE06 and DD-PBE0, 10% in r²SCAN and 14% in HISS. ", "lab_check": "We found no measurement of single hops in a film, or of H⁻'s, so only H⁺'s long-range diffusion was tested. For H⁺ in crystalline In₂O₃, HSE06's diffusivity at 450 °C was 6 times the measured one, within our bar of 30 times, but its activation energy was 44% (0.21 eV) too high, which misses our bar of 25%. In amorphous InGaZnO₄, HSE06's diffusivity (a geometric mean of eight cells) was off from four measured ones by a factor of 12 (from the logarithms' root mean square), within the bar of 30, being about 12 times too low at 100 °C and 19 times too high at 400. Its activation energy was 54% (0.44 eV) over the slope through those four, which misses the bar of 25%, and the other methods' were 46 to 68% over. The search was widened after the first comparison, in which HSE06 had a factor of 14 and 61%. The four are from one study, by way of a later paper's figure, of films rich in H whose ratio we took to be 1:1:1, and don't lie on one line: deuterium's slope up to 200 °C is 0.89 eV, and H's from 300 °C is 1.29. In crystalline ZnO, where we set no bar as measured slopes disagree, HSE06's diffusivity at 300 °C was about 85 times two measured ones, which traps may lower. Models of films' anneals and transistors' drift that were built on like calculations have missed their tests against measurements.", "cell": {"atoms": "In24 Ga24 Zn24 O96", "side_Å": 12.86, "film's_density_g/cm³": 5.88}, "site": "cell 1, site 140, an O that was chosen at random, apart from its cell's others", "charges": [{"charge": "+1", "start": {"hydrogen_is": "a hydroxyl", "hydrogen": [{"nearest_O_Å": 0.971, "next_O_Å": 2.18, "between_those_O_Å": 3.05, "nearest_O's_metals": "Zn at 1.97 Å (4 O), In at 2.12 Å (6 O)", "Bader_charge_e": 0.6}]}, "search": "17 relaxations at neighbouring places, 42 NEBs and 52 saddles", "hops": [{"hop": "the proton moves to another O", "saddles_on_the_way": 4, "H_moves_Å": [3.21], "film's_change": {"furthest_move": "Ga by 0.99 Å", "move_over_0.5_Å": "1 Ga and 2 O", "bonds_broken": "1 Ga–O and 1 Zn–O", "bonds_made": "1 Ga–O and 1 Zn–O"}, "saddle": {"its_unstable_mode_moves_most": "H", "hydrogen": [{"nearest_O_Å": 1.183, "next_O_Å": 1.21, "between_those_O_Å": 2.33, "nearest_O's_metals": "Ga at 1.81 Å (4 O), Zn at 2.05 Å (5 O), Zn at 2.14 Å (5 O)", "Bader_charge_e": 0.62}], "atoms_within_3.5_Å_of_the_moving_H_xyz": "H 0.00 0.00 0.00; O 0.17 0.49 1.06; O -0.69 -0.52 -0.85; Zn -0.73 -1.45 1.21; Ga -0.42 1.04 -1.98; O 0.52 2.29 -0.99; Zn -0.79 2.29 0.93; Ga 1.27 0.80 2.46; O 2.92 0.13 -0.70; O 0.94 -2.60 1.39; In -0.33 -1.79 -2.51; O 0.87 0.03 -3.01; Ga 2.40 1.94 -0.83; O -2.64 1.74 0.51; O 1.49 -2.50 -1.69; O -1.85 -0.73 2.74", "imaginary_wavenumber_cm⁻¹": 636}, "end": {"hydrogen_is": "a hydroxyl", "hydrogen": [{"nearest_O_Å": 0.978, "next_O_Å": 1.94, "between_those_O_Å": 2.9, "nearest_O's_metals": "Ga at 1.85 Å (5 O), Zn at 2.14 Å (5 O), Zn at 2.22 Å (5 O)", "Bader_charge_e": 0.6}]}, "end_over_the_start_eV": {"r²SCAN": 0.28, "HSE06": 0.31, "DD-PBE0": 0.32, "HISS": 0.41, "HSE06, relaxed": 0.3}, "barrier_eV": {"r²SCAN": 0.83, "HSE06": 0.82, "DD-PBE0": 0.84, "HISS": 0.92, "HSE06, relaxed": 0.82}, "barrier's_range_across_methods": {"eV": 0.09, "percent_of_their_mean": 11}, "repeats": [{"method": "r²SCAN in VASP 6.6.1, with its usual PAW potentials (In_d, Ga_d, Zn, O and H), at 600 eV and at the same k-point and structures. Where a filled level lies within 0.5 eV of the conduction edge, the lower of a singlet and a triplet is taken. A charged cell's PBEsol start warns of BRMIX, as it begins from neutral atoms.", "barrier_eV": 0.77}], "zero-point_change_eV": -0.14, "other_saddles_that_slow_it": [{"over_r²SCAN's_highest_eV": {"r²SCAN": -0.06, "HSE06": 0.0, "DD-PBE0": 0.0, "HISS": 0.04}, "imaginary_wavenumber_cm⁻¹": 113, "zero-point_change_eV": -0.02, "prefactor_THz": {"100 °C": 4.9, "250 °C": 4.6, "400 °C": 4.4}}, {"over_r²SCAN's_highest_eV": {"r²SCAN": -0.09, "HSE06": -0.06, "DD-PBE0": -0.06, "HISS": -0.01}, "imaginary_wavenumber_cm⁻¹": 66, "zero-point_change_eV": -0.02, "prefactor_THz": {"100 °C": 2.0, "250 °C": 1.6, "400 °C": 1.4}}], "rates": {"100 °C": {"prefactor_THz": 140.0, "log10_of_the_rate_per_second": {"r²SCAN": 2.0, "HSE06": 1.4, "DD-PBE0": 1.2, "HISS": -0.4, "HSE06, relaxed": 1.4}, "range_in_decades": 2.4, "H's_rate_over_D's": 1.3}, "250 °C": {"prefactor_THz": 42.0, "log10_of_the_rate_per_second": {"r²SCAN": 4.8, "HSE06": 4.5, "DD-PBE0": 4.3, "HISS": 3.1, "HSE06, relaxed": 4.5}, "range_in_decades": 1.7, "H's_rate_over_D's": 1.3}, "400 °C": {"prefactor_THz": 22.0, "log10_of_the_rate_per_second": {"r²SCAN": 6.4, "HSE06": 6.1, "DD-PBE0": 6.0, "HISS": 5.1, "HSE06, relaxed": 6.1}, "range_in_decades": 1.3, "H's_rate_over_D's": 1.3}}, "notes": ["Its rates, and H's over D's (in r²SCAN), count the other saddles given too, while the barrier and the prefactor beside them are those of r²SCAN's highest alone. A height over it is from single points at both saddles, as the search left them, with spin tested only at a narrow gap. Relaxed HSE06 takes HSE06's."]}, {"hop": "the proton moves to another O", "saddles_on_the_way": 2, "H_moves_Å": [2.63], "film's_change": {"furthest_move": "Ga by 0.90 Å", "move_over_0.5_Å": "2 Ga and 1 O", "bonds_broken": "2 Ga–O", "bonds_made": "1 In–O and 3 Ga–O"}, "saddle": {"its_unstable_mode_moves_most": "H", "hydrogen": [{"nearest_O_Å": 1.144, "next_O_Å": 1.33, "between_those_O_Å": 2.37, "nearest_O's_metals": "Ga at 1.92 Å (5 O), Zn at 2.11 Å (4 O), Zn at 2.13 Å (4 O)", "Bader_charge_e": 0.62}], "atoms_within_3.5_Å_of_the_moving_H_xyz": "H 0.00 0.00 0.00; O -0.20 0.71 -0.88; O 0.86 -0.77 0.65; Ga 1.70 0.95 -0.68; Zn -2.05 -0.21 -1.31; In 1.46 -2.11 -0.81; O -1.15 -1.88 -1.78; O -0.80 1.48 2.29; Zn 1.07 1.95 2.16; Zn 1.44 -1.22 2.48; O 2.77 -0.37 -1.42; Zn -0.14 2.59 -1.87; O 2.41 2.10 0.55; O -3.45 -0.48 0.05", "imaginary_wavenumber_cm⁻¹": 744}, "end": {"hydrogen_is": "a hydroxyl", "hydrogen": [{"nearest_O_Å": 0.982, "next_O_Å": 1.93, "between_those_O_Å": 2.67, "nearest_O's_metals": "Ga at 1.92 Å (4 O), Zn at 2.12 Å (4 O), Zn at 2.24 Å (4 O)", "Bader_charge_e": 0.6}]}, "end_over_the_start_eV": {"r²SCAN": 0.37, "HSE06": 0.44, "DD-PBE0": 0.46, "HISS": 0.56, "HSE06, relaxed": 0.44}, "barrier_eV": {"r²SCAN": 0.88, "HSE06": 0.93, "DD-PBE0": 0.96, "HISS": 1.09, "HSE06, relaxed": 0.91}, "barrier's_range_across_methods": {"eV": 0.21, "percent_of_their_mean": 22}, "zero-point_change_eV": -0.13, "rates": {"100 °C": {"prefactor_THz": 510.0, "log10_of_the_rate_per_second": {"r²SCAN": 2.8, "HSE06": 2.2, "DD-PBE0": 1.8, "HISS": 0.0, "HSE06, relaxed": 2.4}, "range_in_decades": 2.8, "H's_rate_over_D's": 4.1}, "250 °C": {"prefactor_THz": 150.0, "log10_of_the_rate_per_second": {"r²SCAN": 5.7, "HSE06": 5.2, "DD-PBE0": 5.0, "HISS": 3.7, "HSE06, relaxed": 5.4}, "range_in_decades": 2.0, "H's_rate_over_D's": 2.8}, "400 °C": {"prefactor_THz": 81.0, "log10_of_the_rate_per_second": {"r²SCAN": 7.3, "HSE06": 7.0, "DD-PBE0": 6.8, "HISS": 5.8, "HSE06, relaxed": 7.1}, "range_in_decades": 1.6, "H's_rate_over_D's": 2.3}}}, {"hop": "the proton moves to another O", "saddles_on_the_way": 2, "H_moves_Å": [1.26], "film's_change": {"furthest_move": "Ga by 0.80 Å", "move_over_0.5_Å": "2 Ga and 1 O", "bonds_broken": "2 Ga–O", "bonds_made": "1 In–O and 3 Ga–O"}, "saddle": {"its_unstable_mode_moves_most": "H", "hydrogen": [{"nearest_O_Å": 1.19, "next_O_Å": 1.33, "between_those_O_Å": 2.49, "nearest_O's_metals": "Ga at 1.97 Å (4 O), Ga at 2.01 Å (5 O), Zn at 2.07 Å (4 O)", "Bader_charge_e": 0.62}], "atoms_within_3.5_Å_of_the_moving_H_xyz": "H 0.00 0.00 0.00; O -0.43 0.91 0.63; O 0.87 -0.85 -0.55; Ga 1.55 0.55 -1.77; Zn 1.42 1.76 0.94; Ga -0.64 0.15 2.48; Zn 1.74 -1.49 1.17; O 0.02 0.53 -2.75; Ga -1.82 2.18 0.04; O 2.57 0.25 1.33; O -2.14 -1.13 1.72; O 0.38 -1.38 2.80; Zn -1.72 -0.40 -2.68; O 2.54 1.81 -0.85; In 1.49 -2.27 -2.18", "imaginary_wavenumber_cm⁻¹": 1033}, "end": {"hydrogen_is": "a hydroxyl", "hydrogen": [{"nearest_O_Å": 0.983, "next_O_Å": 2.19, "between_those_O_Å": 3.0, "nearest_O's_metals": "Ga at 1.99 Å (4 O), Ga at 2.09 Å (5 O), Zn at 2.11 Å (4 O)", "Bader_charge_e": 0.62}]}, "end_over_the_start_eV": {"r²SCAN": 0.78, "HSE06": 0.9, "DD-PBE0": 0.93, "HISS": 1.06, "HSE06, relaxed": 0.89}, "barrier_eV": {"r²SCAN": 1.02, "HSE06": 1.19, "DD-PBE0": 1.24, "HISS": 1.48, "HSE06, relaxed": 1.18}, "barrier's_range_across_methods": {"eV": 0.46, "percent_of_their_mean": 38}, "zero-point_change_eV": -0.17, "rates": {"100 °C": {"prefactor_THz": 1700.0, "log10_of_the_rate_per_second": {"r²SCAN": 1.5, "HSE06": -0.9, "DD-PBE0": -1.6, "HISS": -4.7, "HSE06, relaxed": -0.7}, "range_in_decades": 6.2, "H's_rate_over_D's": 4.3}, "250 °C": {"prefactor_THz": 400.0, "log10_of_the_rate_per_second": {"r²SCAN": 4.8, "HSE06": 3.1, "DD-PBE0": 2.6, "HISS": 0.4, "HSE06, relaxed": 3.2}, "range_in_decades": 4.4, "H's_rate_over_D's": 2.9}, "400 °C": {"prefactor_THz": 190.0, "log10_of_the_rate_per_second": {"r²SCAN": 6.7, "HSE06": 5.4, "DD-PBE0": 5.0, "HISS": 3.2, "HSE06, relaxed": 5.4}, "range_in_decades": 3.5, "H's_rate_over_D's": 2.4}}}]}, {"charge": "−1", "start": {"hydrogen_is": "H on metal", "hydrogen": [{"nearest_O_Å": 2.462, "its_metals": "Zn at 1.73 Å (3 O), Ga at 1.78 Å (4 O)", "Bader_charge_e": -0.44}]}, "search": "43 relaxations at neighbouring places, 20 NEBs and 24 saddles", "ionising": "It can give electrons to the conduction band, as it becomes a hydroxyl. In r²SCAN the lowest such way found has its top 1.03 eV over the start. That is only an upper bound, and has no rate, since the band lies well over its true edge at this k-point.", "hops": [{"hop": "H moves among the metals", "saddles_on_the_way": 1, "H_moves_Å": [1.63], "film's_change": {"furthest_move": "In by 0.51 Å", "move_over_0.5_Å": "1 In and 1 O", "bonds_broken": "2 In–O and 1 Ga–O", "bonds_made": "1 In–O, 1 Ga–O and 1 Zn–O"}, "saddle": {"its_unstable_mode_moves_most": "H", "hydrogen": [{"nearest_O_Å": 2.383, "its_metals": "Ga at 1.74 Å (4 O), Ga at 2.05 Å (4 O)", "Bader_charge_e": -0.48}], "atoms_within_3.5_Å_of_the_moving_H_xyz": "H 0.00 0.00 0.00; Ga -1.21 0.84 0.92; Ga 1.74 -0.83 -0.68; O -0.07 0.30 2.36; O 0.71 -0.86 -2.24; Zn 1.75 0.55 1.81; O -2.28 1.06 -0.76; O 1.43 -2.38 0.29; Zn -1.23 -1.66 -1.90; O 1.05 2.35 -1.31; O 2.87 0.48 0.06; Zn 0.65 1.07 -2.66; O -1.04 2.67 0.92; O -2.72 -1.99 -0.56; Zn 2.38 2.52 -0.02; O -2.91 0.48 1.83", "imaginary_wavenumber_cm⁻¹": 79}, "end": {"hydrogen_is": "H on metal", "hydrogen": [{"nearest_O_Å": 2.349, "its_metals": "Ga at 1.66 Å (4 O), Zn at 1.80 Å (4 O)", "Bader_charge_e": -0.46}]}, "end_over_the_start_eV": {"r²SCAN": 0.15, "HSE06": 0.12, "DD-PBE0": 0.12, "HISS": 0.15, "HSE06, relaxed": 0.13}, "barrier_eV": {"r²SCAN": 0.3, "HSE06": 0.32, "DD-PBE0": 0.33, "HISS": 0.41, "HSE06, relaxed": 0.33}, "barrier's_range_across_methods": {"eV": 0.11, "percent_of_their_mean": 31}, "repeats": [{"method": "r²SCAN in VASP 6.6.1, with its usual PAW potentials (In_d, Ga_d, Zn, O and H), at 600 eV and at the same k-point and structures. Where a filled level lies within 0.5 eV of the conduction edge, the lower of a singlet and a triplet is taken. A charged cell's PBEsol start warns of BRMIX, as it begins from neutral atoms.", "barrier_eV": 0.27}], "zero-point_change_eV": -0.05, "rates": {"100 °C": {"prefactor_THz": 67.0, "log10_of_the_rate_per_second": {"r²SCAN": 9.7, "HSE06": 9.5, "DD-PBE0": 9.3, "HISS": 8.3, "HSE06, relaxed": 9.4}, "range_in_decades": 1.4, "H's_rate_over_D's": 1.1}, "250 °C": {"prefactor_THz": 54.0, "log10_of_the_rate_per_second": {"r²SCAN": 10.8, "HSE06": 10.7, "DD-PBE0": 10.5, "HISS": 9.8, "HSE06, relaxed": 10.6}, "range_in_decades": 1.0, "H's_rate_over_D's": 1.1}, "400 °C": {"prefactor_THz": 48.0, "log10_of_the_rate_per_second": {"r²SCAN": 11.4, "HSE06": 11.3, "DD-PBE0": 11.2, "HISS": 10.6, "HSE06, relaxed": 11.2}, "range_in_decades": 0.8, "H's_rate_over_D's": 1.1}}}, {"hop": "H moves among the metals", "saddles_on_the_way": 1, "H_moves_Å": [2.74], "film's_change": {"furthest_move": "Zn by 0.82 Å", "move_over_0.5_Å": "1 Zn, 1 O and 1 In", "bonds_broken": "2 In–O", "bonds_made": "3 In–O, 1 Ga–O and 1 Zn–O"}, "saddle": {"its_unstable_mode_moves_most": "H", "hydrogen": [{"nearest_O_Å": 2.415, "its_metals": "Zn at 1.60 Å (3 O)", "Bader_charge_e": -0.38}], "atoms_within_3.5_Å_of_the_moving_H_xyz": "H 0.00 0.00 0.00; Zn -0.87 0.61 -1.19; Ga -0.40 -2.10 -0.58; O 2.32 0.11 0.66; O -0.38 -1.15 -2.18; O -2.57 0.42 -0.06; O -1.05 -2.27 1.15; O 1.73 1.65 -1.86; O 1.35 -2.68 -0.47; In 2.78 -1.26 -0.84; In -2.63 -0.95 1.57; Ga 2.81 1.54 -0.39; O -1.34 0.01 2.99; O 0.45 2.46 2.35", "imaginary_wavenumber_cm⁻¹": 143}, "end": {"hydrogen_is": "H on metal", "hydrogen": [{"nearest_O_Å": 2.418, "its_metals": "Ga at 1.59 Å (4 O), In at 2.40 Å (6 O)", "Bader_charge_e": -0.42}]}, "end_over_the_start_eV": {"r²SCAN": 0.3, "HSE06": 0.33, "DD-PBE0": 0.34, "HISS": 0.43, "HSE06, relaxed": 0.34}, "barrier_eV": {"r²SCAN": 0.69, "HSE06": 0.7, "DD-PBE0": 0.71, "HISS": 0.74, "HSE06, relaxed": 0.71}, "barrier's_range_across_methods": {"eV": 0.05, "percent_of_their_mean": 7}, "zero-point_change_eV": -0.01, "rates": {"100 °C": {"prefactor_THz": 34.0, "log10_of_the_rate_per_second": {"r²SCAN": 4.2, "HSE06": 4.1, "DD-PBE0": 4.0, "HISS": 3.5, "HSE06, relaxed": 3.9}, "range_in_decades": 0.7, "H's_rate_over_D's": 1.1}, "250 °C": {"prefactor_THz": 35.0, "log10_of_the_rate_per_second": {"r²SCAN": 6.9, "HSE06": 6.8, "DD-PBE0": 6.7, "HISS": 6.4, "HSE06, relaxed": 6.7}, "range_in_decades": 0.5, "H's_rate_over_D's": 1.1}, "400 °C": {"prefactor_THz": 36.0, "log10_of_the_rate_per_second": {"r²SCAN": 8.4, "HSE06": 8.3, "DD-PBE0": 8.3, "HISS": 8.0, "HSE06, relaxed": 8.2}, "range_in_decades": 0.4, "H's_rate_over_D's": 1.1}}}]}], "note_on_the_runs": "A run of rough relaxations has up to four, with the time of all and the steps of the longest.", "run_times": ["rough r²SCAN relaxations of a search, in our DFT code, 17 runs (169 atoms): 83 to 603 s each on 8 vCPUs (AMD EPYC).", "rough r²SCAN bands, with their saddles and descents, in our DFT code, 62 runs (169 atoms): 100 to 2,706 s each on 8 vCPUs (AMD EPYC).", "r²SCAN saddle search and single point, in our DFT code, 6 runs (169 atoms): 257 to 558 s each on 8 vCPUs (AMD EPYC).", "single points in HSE06, DD-PBE0, HISS, with the search for lower states, in our DFT code, 10 runs (169 atoms): 37 to 72 s each on one H200.", "HSE06 saddle search and single point, in our DFT code, 5 runs (169 atoms): 27 to 31 s each on one H200.", "r²SCAN relaxation and single point, in our DFT code, 5 runs (169 atoms): 206 to 234 s each on 8 vCPUs (AMD EPYC).", "HSE06 relaxation and single point, in our DFT code, 5 runs (169 atoms): 21 to 40 s each on one H200.", "the whole cell's rough r²SCAN force constants, by finite differences, in our DFT code, 7 runs (169 atoms): 167 to 235 s each on one H200.", "the whole cell's rough r²SCAN force constants, by finite differences, in our DFT code, 2 runs (169 atoms): 184 to 230 s each on one H100.", "single points in r²SCAN, HSE06, DD-PBE0, HISS, with the search for lower states, in our DFT code, 3 runs (169 atoms): 39 to 63 s each on one H100."]}